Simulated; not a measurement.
{"formula": "Ba3Ta6Si4O26", "space_group": "P-62m", "property": "Pockels effect", "method": {"name": "r²SCAN perturbation theory for χ⁽²⁾, the Raman tensors, the Born charges and the vibrations at Γ, in a clamped cell at 0 K and at low optical frequency", "program": "The DFT code, with our own scripts for combining those by Veithen, Gonze and Ghosez's formula", "known_error": "In our tests on ten bulk crystals with gaps over 1.5 eV in r²SCAN, a main entry was typically 16% from the measured one and 0.6 to 1.3 times it, but three or four times off against films of AlN and GaN, and other entries were rougher."}, "notes": ["r is in Voigt's notation, with x along a and z along c. Symmetry gives the entries that aren't listed, and all change sign in the inverted crystal.", "Each largest value is over all polarisations of the light and directions of the field. The field's sense, which isn't given, is the one that makes r positive, and its parts' signs follow that.", "A field E changes the refractive index n by −n³rE/2.", "The values leave out spin–orbit coupling.", "The remaining notes are on the crystal's structure and ground state.", "In a wide-gap oxide of Ti, V, Nb, Ta, Mo or W, the gap in r²SCAN is typically 0 to 15% below the measured edge of absorption, by our tests."], "structure": {"cell": {"a": 9.034, "c": 7.737}, "sites": [["Ba", "3f", 0.3972, 0, 0], ["Ta", "6i", 0.7618, 0, 0.256], ["Si", "4h", "1/3", "2/3", 0.2933], ["O", "2d", "1/3", "2/3", 0.5], ["O", "3f", 0.773, 0, 0], ["O", "3g", 0.7197, 0, 0.5], ["O", "6i", 0.1786, 0, 0.2676], ["O", "12l", 0.1826, 0.6948, 0.2151]], "relaxed_in": "r²SCAN", "starting_structure": "a measured one from the Crystallography Open Database"}, "values": {"largest_r_pm_per_V": 0.61, "largest_n3r_pm_per_V": 4.25, "largest_n3r_over_the_permittivity_along_the_field_pm_per_V": 0.21, "of_the_largest_r": {"light_polarised": "along a", "field": "along a", "electrons_part_pm_per_V": 0.24, "ions_part_pm_per_V": 0.37, "clamped_permittivity_along_the_field": 20.6, "vibrations_that_give_most": [{"frequency_cm-1": 294, "part_pm_per_V": 0.88, "kinetic_energy": "70% on O and 26% on Ta"}, {"frequency_cm-1": 151, "part_pm_per_V": -0.42, "kinetic_energy": "68% on O and 28% on Ta"}]}, "r_pm_per_V": {"r11": -0.61}, "electrons_parts_pm_per_V": {"r11": -0.24}, "ions_parts_pm_per_V": {"r11": -0.37}, "refractive_indices_for_light_polarised": {"across c": 1.909, "along c": 2.048}}, "ground_state": {"method": "r²SCAN", "program": "dft", "energy_above_hull_meV_per_atom": 0, "magnetic_order": "none"}, "notes_on_the_results": {"notes": ["The electrons' response keeps r²SCAN's own gap, which is about 3.6 eV on its k-mesh, though a mesh can miss the band edges. The cell is clamped, as above its acoustic resonances, so the part that a piezoelectric strain adds is left out.", "The product n³r is largest for about the same light and field as r.", "The ratio of n³r to the clamped permittivity along the field is largest for about the same light and field as r."]}, "run_times": {"this_property": ["r²SCAN DFPT Raman tensors and χ⁽²⁾ with their ground state (39 atoms, 2×2×2 k-mesh, 3×3×3 k-mesh for the density and further k-points of its own for the field's response): 5.0 min on 16 vCPUs (AMD EPYC).", "r²SCAN DFPT Γ-point phonons, permittivity and Born charges with their ground state (39 atoms, 3×3×3 k-mesh, further k-points of its own for the field's response): 3.0 min on 16 vCPUs (AMD EPYC).", "Together these used 2.1 vCPU-hours."]}}